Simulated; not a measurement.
{"formula": "Mg3ZnO4", "space_group": "Pm-3m", "property": "band gap", "method": {"name": "HSE06, without phonons or spin–orbit coupling, but for the values that name the coupling", "program": "dft"}, "structure": {"cell": {"a": 4.223}, "sites": [["Mg", "3c", 0, 0.5, 0.5], ["Zn", "1a", 0, 0, 0], ["O", "1b", 0.5, 0.5, 0.5], ["O", "3d", 0.5, 0, 0]], "relaxed_in": "r²SCAN", "starting_structure": "a calculated one from the Materials Project"}, "values": {"band_gap_eV": 4.21, "gap_type": "indirect", "valence_top_at": "M", "conduction_bottom_at": "Γ", "least_direct_gap_eV": 5.29, "least_direct_gap_at": "Γ", "band_gap_with_spin_orbit_eV": 4.21}, "ground_state": {"method": "r²SCAN", "program": "dft", "energy_above_hull_meV_per_atom": 22, "band_gap_eV": 3.05, "magnetic_order": "none"}, "notes_on_the_results": {"notes": ["Spin–orbit coupling doesn't change the gap in r²SCAN on this structure, and so is taken not to change HSE06's."], "on_the_method": {"known_error": "In our tests on crystals other than halides to which it gave 4 to 6 eV, HSE06 missed 14 measured band gaps by 0.4 eV on average, nearly always too narrow, and 28 edges of absorption by as much, either way."}}, "run_times": {"this_property": ["HSE06 single point with band energies (8 atoms, 5×5×5 k-mesh, bands at 1 k-point): 9 s on 16 vCPUs (Intel Xeon).", "r²SCAN+SOC single point with band energies (8 atoms, 128 k-points, with a search for the band edges): 9 s on 16 vCPUs (AMD EPYC).", "Together these used 4.8 vCPU-minutes.", "Of these, the runs added for a study of the band edges with spin–orbit coupling used 2.4 vCPU-minutes."]}}